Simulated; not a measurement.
{"formula": "Sb2S3", "space_group": "P2_1/c", "property": "Mössbauer parameters", "of": {"nucleus": "121Sb"}, "method": {"name": "r²SCAN+rVV10", "program": "dft", "known_error": "In our tests its isomer shifts missed 16 measured ones by 0.5 mm/s on average, and its quadrupole couplings missed 83 measured ones of various elements, three of them Sb's, by 10% in the median."}, "notes": ["The parameters are for atoms at rest. Velocities are for the γ ray of 37.13 keV. The coupling is eQVzz, for the ground level's tabulated quadrupole moment Q of −543 mb (Stone, IAEA, INDC(NDS)-0833, 2021). A site's number counts its element's sites in the structure's order.", "The isomer shift is against InSb, from the density at the nucleus by a straight line that is fitted to the measured shifts of 16 sites. In our tests that line put InSb itself at +0.47 mm/s, and not at zero. How well it ranks similar crystals hasn't been tested.", "Spin–orbit coupling is left out, which can move the gradients at and beside Sb. In our tests it moved some heavy elements' by next to nothing, and Bi's in Bi₂Se₃ by over half.", "The remaining notes are on the crystal's structure and ground state.", "The gap in r²SCAN+rVV10 is typically 20 to 30% too narrow, by our tests."], "caution": "The crystal's structure or ground state is in some doubt; see the notes after the results.", "structure": {"cell": {"a": 4.248, "b": 9.823, "c": 13.172, "beta": 108.32}, "sites": [["Sb", "4e", 0.1125, 0.1781, 0.4885], ["Sb", "4e", 0.3911, 0.1751, 0.7625], ["S", "4e", 0.0843, 0.6071, 0.6017], ["S", "4e", 0.3576, 0.1018, 0.348], ["S", "4e", 0.4101, 0.7072, 0.3767]], "relaxed_in": "r²SCAN+rVV10", "starting_structure": "a calculated one from the Open Quantum Materials Database"}, "values": {"sites": {"Sb1": {"isomer_shift_mm_per_s": -4.33, "quadrupole_coupling_mm_per_s": 11.11, "Vzz_1e21_V_per_m2": -25.3, "asymmetry": 0.17, "Vzz_axis": "at 42° to its shortest bond (to S)"}, "Sb2": {"isomer_shift_mm_per_s": -4.92, "quadrupole_coupling_mm_per_s": 10.06, "Vzz_1e21_V_per_m2": -22.9, "asymmetry": 0.27, "Vzz_axis": "at 56° to its shortest bond (to S)"}}, "mean_isomer_shift_mm_per_s": -4.63}, "ground_state": {"method": "r²SCAN+rVV10", "program": "dft", "energy_above_hull_meV_per_atom": 34, "magnetic_order": "none"}, "notes_on_the_results": {"notes": ["By Löwdin's projections, Sb1's valence shell holds 1.80 s and 2.48 p electrons, of which the p orbital along the axis of Vzz holds 0.99 electrons, and the two across it 0.74 each on average; Sb2's valence shell holds 1.82 s and 2.42 p electrons, of which the p orbital along the axis of Vzz holds 0.97 electrons, and the two across it 0.73 each on average. These counts move charge from anions to cations, so they compare only between sites with like neighbours, and to about 0.03 electron. In our tests such counts followed large changes of a gradient, but not always those of about 10%. In a few test crystals an s electron was worth about −19 mm/s of shift, and a p electron +1.", "The remaining notes are on the crystal's structure and ground state.", "The crystal lies 34 meV per atom above another structure of this formula, one from the Materials Project in space group Pnma, whose strongest bonds, judged by their lengths, form chains."]}, "run_times": {"this_property": ["r²SCAN+rVV10 single point with electric field gradients (20 atoms, 84 k-points): 15 s on 16 vCPUs (AMD EPYC).", "r²SCAN+rVV10 single point (20 atoms, 84 k-points): 18 s on 16 vCPUs (AMD EPYC).", "Together these used 8.8 vCPU-minutes."]}}